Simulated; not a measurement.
{"formula": "Sc2ZrPt", "space_group": "Cmcm", "property": "magnetic ground state among collinear orders", "method": {"name": "r²SCAN", "program": "dft", "known_error": "On metals with no moment on V to Ni or in an f shell in our tests, it told rightly whether a magnet has a net moment or is an antiferromagnet in 4 of 7, gave moments to 7 of 18 that have no magnetic order, and made weak magnets' moments several times too large. Its competing phases and elements may have used any of our builds. Put on one zero, their energies agreed within 0.13 meV per atom in nine of ten, but about one magnetic run in fifty ended in another state."}, "notes": ["The moments are spins alone, and a site's is that within a sphere whose radius is about 0.4 of its atom's shortest bond.", "The values with spin–orbit coupling rest on a further run, with no atom moved and the spins started along c. All the others leave it out.", "The polarisation is averaged over about 0.1 eV."], "caution": "Some of these results are doubtful; see the notes after them.", "values": {"magnetic_order": "ferromagnetic", "kind_of_order_is_decided_in_this_method": false, "net_moment_μB_per_formula_unit": 0.47, "magnetisation_T": 0.064, "site_moments_μB": {"Sc": 0.06, "Zr": 0.08, "Pt": 0.03}, "spin_polarisation_at_fermi_level_percent": 8, "with_spin_orbit": {"net_spin_moment_μB_per_formula_unit": 0.2}, "without_it_on_the_same_k_points": {"net_spin_moment_μB_per_formula_unit": 0.4}, "list_of_orders": [{"order": "parallel spins", "energy_meV_per_magnetic_atom": 0}, {"order": "no moments", "energy_meV_per_magnetic_atom": 0.6}]}, "structure": {"cell": {"a": 3.428, "b": 11.435, "c": 8.781}, "sites": [["Sc", "8f", 0, 0.1326, 0.0622], ["Zr", "4c", 0, 0.4404, 0.25], ["Pt", "4c", 0, 0.7478, 0.25]], "relaxed_in": "r²SCAN", "starting_structure": "a calculated one from the Alexandria database"}, "ground_state": {"method": "r²SCAN", "program": "dft", "energy_above_hull_meV_per_atom": 110}, "notes_on_the_results": {"notes": ["By their coarse meshes of k-points, the list's energies can be several meV off.", "The magnetic order is undecided, since the lowest states are too close to rank with confidence. One of them has no moments, and the values are for another. DFT often gives a metal weak moments that the real one lacks, so this one's may not be real.", "This is the lowest state found from ten collinear starts. The list's distances and energies, per Sc or Zr atom, are from rougher runs with fewer k-points, on the structure relaxed from parallel spins. With the full k-points, and relaxed only where that promised a gain, the best other state lies 0.8 meV per Sc or Zr atom higher."]}}